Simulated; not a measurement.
{"formula": "MnCr2Te6", "space_group": "C2/m", "property": "magnetocrystalline anisotropy and orbital moments", "method": {"name": "r²SCAN with spin–orbit coupling, in the projected form, by second variation, summed by tetrahedra, without the spins' canting", "program": "dft", "known_error": "On 20 ferromagnetic metals in our tests, given their measured structures and orders, it had the measured easy direction for 16 and the anisotropy constant within a factor of two for 10, but another order can reverse its sign. r²SCAN has no unique form for spins that can tilt. On 60 random magnets with small cells, in the DFT code but with smearing, older PAW data and coarser k-meshes, the spin–orbit part in its multicollinear form, which we trust less, differed from the projected form's by a median of 21%, and had the other sign for 6."}, "notes": ["These values belong to the calculated collinear order, which may well not be the real one, and another order would have others.", "The anisotropy is for 0 K, and includes the dipolar energy. We haven't tested the orbital moments against measurements.", "An element's sites are numbered as they come in the structure.", "The remaining notes are on the crystal's structure and ground state.", "r²SCAN+rVV10 can give a metal moments that are too large, or that the real one lacks, and can choose the wrong order."], "caution": "Some of these results are doubtful; see the notes after them.", "structure": {"cell": {"a": 13.903, "b": 3.866, "c": 9.017, "beta": 103.19}, "sites": [["Mn", "2a", 0, 0, 0], ["Cr", "4i", 0.3338, 0, 0.6662], ["Te", "4i", 0.0282, 0, 0.3074], ["Te", "4i", 0.3053, 0, 0.3607], ["Te", "4i", 0.3624, 0, 0.9723]], "relaxed_in": "r²SCAN+rVV10", "starting_structure": "a calculated one from the Alexandria database"}, "values": {"anisotropy_constant_MJ_per_m3": 0.0088, "anisotropy_energy_meV_per_magnetic_atom": 0.0043, "hard_axis": "[1 0 −0.81]", "direction_is_clear_of_the_k_point_error": false, "spin_magnetisation_T": 0.4, "orbital_moments_μB": {"spins along [0.44 0 1]": {"Mn": 0.058, "Cr": 0.014, "Te1": 0.017, "Te2": 0.011, "Te3": 0.026}, "spins along b": {"Mn": 0.065, "Cr": 0.01, "Te1": 0.023, "Te2": 0.013, "Te3": 0.024}}}, "ground_state": {"method": "r²SCAN+rVV10", "program": "dft", "energy_above_hull_meV_per_atom": 7, "magnetic_order": "ferromagnetic", "kind_of_order_is_decided_in_this_method": false}, "notes_on_the_results": {"notes": ["Spin–orbit coupling is added to the collinear state by second variation. In r²SCAN the spin moments within atomic spheres are Mn 3.51, Cr 2.97, Te1 −0.21, Te2 −0.18, Te3 −0.20 μB. The magnetic atoms are taken to be those of Mn and Cr.", "The easiest direction comes out as [0.44 0 1]. Spins along b cost 0.004 meV per magnetic atom more, and along [1 0 −0.81], the hardest, 0.570. The barrier between the first two is K = 0.009 MJ/m³, to within about 0.124 from the k-points and how they are summed. K is too near its error, so which direction is easier isn't settled.", "In meV per magnetic atom, the energy along b less that along [0.44 0 1] is made of −0.003 from spin–orbit coupling in second variation with smearing, +0.008 from removing the smearing and +0.000 from the dipolar fields between the atoms (without a sample's shape). Half the change in each element's spin–orbit energy is Mn +0.016, Cr −0.014, Te −0.029. That splits what two elements cause together equally between them, and would add up to the first part if second order were exact. Here the shares add up to −0.026, which is far from it, so they are at best a rough guide to which element causes the anisotropy.", "Orbital moments are means over a site's atoms, projected on orthogonalised (Löwdin) atomic orbitals, in second variation, and positive where parallel to the atom's spin.", "The anisotropy field 2|K|/M would be 0.055 T and the hardness 0.26, but no field, magnetic hardness or energy product is given as a value, since K's sign isn't settled.", "The elements' parts add up to far more than the first part, as second order isn't enough, so second variation may be far off a self-consistent result.", "The dipolar part is summed over the spin density of the run without spin–orbit coupling. It leaves out each atom's field on itself, taking an atom to be all the points that lie nearest to it.", "In its projected form, r²SCAN sees the spin density only along the direction that is being tested, so a tilt of the spins away from that direction has no exchange field. Symmetry lets the spins cant when they lie along some of these directions. The projected form leaves out the energy of that canting, which can exceed the whole anisotropy, and reverse its sign.", "The finest k-mesh has 5,184 points. The directions' energies are summed on it by tetrahedra, which have no smearing but converge more slowly with the k-mesh. The density, the spin and orbital moments and the elements' shares have a Gaussian smearing of 0.1 eV. The PAW data and the cutoff, of 528 eV, are the defaults of the DFT code.", "The remaining notes are on the crystal's structure and ground state.", "The magnetic order is undecided, since the lowest states are too close to rank with confidence."]}, "run_times": {"this_property": ["r²SCAN single point (9 atoms, 192 k-points, spin-polarised): 46 s on 8 vCPUs (Intel Xeon).", "NumPy and SciPy, dipolar sum over the spin density: 8 s on 8 vCPUs (Intel Xeon).", "r²SCAN single point with force-theorem magnetic anisotropy, continued from the converged state, 2 runs (9 atoms, 192 k-points, spin-polarised): 6.1 min (1,536-point k-mesh for the non-self-consistent bands) and 15 min (5,184-point k-mesh for the non-self-consistent bands) on 8 vCPUs (Intel Xeon).", "Together these used 2.9 vCPU-hours."]}}